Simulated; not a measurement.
{"formula": "CsBrCl", "space_group": "I4/mmm", "property": "relaxed structure and formation energy", "method": {"name": "r²SCAN+rVV10", "program": "dft"}, "notes": ["The hull is built from a list of measured and predicted phases of these elements, in the same method. Most of those were relaxed by a learned potential and then loosely by DFT, which in a few left the potential's cell as it was.", "The formation energy is relative to bcc Cs, solid Br₂ and Cl₂ molecules.", "The gap of a halide in r²SCAN+rVV10 is typically 25 to 35% too narrow, by our tests."], "values": {"formation_energy_eV_per_atom": -1.574, "energy_above_hull_meV_per_atom": 25, "cohesive_energy_eV_per_atom": 2.76, "band_gap_eV": 2.65, "gap_is_direct": true, "least_direct_gap_eV": 2.65, "density_g_per_cm3": 3.46, "volume_Å3_per_atom": 39.66, "magnetic_order": "none", "dimensions_of_bonding": 3, "is_polar": false, "nearest_neighbours_Å": {"Br–Br": 2.45, "Br–Cl": 2.82, "Cs–Cl": 3.41}, "neighbours": {"Cs": "5 Cl (1 at 3.41 and 4 at 3.43 Å) and 4 Br at 3.90 Å", "Br": "1 Br at 2.45 Å, 1 Cl at 2.82 Å (Br–Br–Cl 180°) and 4 Cs at 3.90 Å", "Cl": "1 Br at 2.82 Å and 5 Cs (1 at 3.41 and 4 at 3.43 Å)"}, "lowest_mixture_of_other_formulas": [{"formula": "CsBr2Cl", "space_group": "Pnma", "share_of_atoms": 0.667, "formation_energy_eV_per_atom": -1.228, "structure_is_by_analogy": true}, {"formula": "CsCl", "space_group": "Pm-3m", "share_of_atoms": 0.333, "formation_energy_eV_per_atom": -2.341, "structure_is_from": "the Materials Project"}], "energy_above_that_mixture_meV_per_atom": 25}, "structure": {"cell": {"a": 4.718, "c": 21.381}, "sites": [["Cs", "4e", 0, 0, 0.1513], ["Br", "4e", 0, 0, 0.4427], ["Cl", "4e", 0, 0, 0.3108]], "relaxed_in": "r²SCAN+rVV10", "before_relaxation": {"source": "a calculated one from the Alexandria database", "space_group": "C2/m", "cell": {"a": 22.483, "b": 4.914, "c": 4.906, "beta": 100.23}, "sites": [["Cs", "4i", 0.1569, 0, 0.1777], ["Br", "4i", 0.4446, 0, 0.4348], ["Cl", "4i", 0.3158, 0, 0.2985]]}}, "notes_on_the_results": {"notes": ["DFT reaches this structure both by itself and after a learned potential has taken the relaxation's first steps. No distortion of lower symmetry was looked for, except any that an order of spins or orbitals brings, so the crystal may be unstable against one.", "The crystal's relaxation began in space group C2/m with 6 atoms in the primitive cell, and ended within 0.03 Å of the higher symmetry of space group I4/mmm.", "Another structure of this formula, one from Alexandria in space group C2/m, is level with the crystal, and has nearly the same volume.", "No moments survive from a start with parallel spins.", "The band gap is direct, at the zone-boundary point k = (0, 0, 1). Here k is in the reciprocal axes of the conventional cell."], "on_the_method": {"known_error": "On compounds with a large volume per atom in our tests, it missed measured formation enthalpies by 0.06 eV per atom and volumes by 1.7% on average. Its competing phases and elements may have used any of our builds. Put on one zero, their energies agreed within 0.13 meV per atom in nine of ten, but about one magnetic run in fifty ended in another state."}}, "run_times": {"relaxation_and_ground_state": ["The learned potential PET-MAD, first guess at the structure, which DFT may not use (6 atoms): 9 s on 4 vCPUs (AMD EPYC).", "r²SCAN+rVV10 single point, 2 runs (6 atoms, spin-polarised): 9 s (45 k-points) and 9 s (35 k-points) on 4 vCPUs (AMD EPYC).", "r²SCAN+rVV10 relaxation, 3 runs (6 atoms): from 9 s (25 k-points, 6 steps) to 12 s (48 k-points, 5 steps) on 4 vCPUs (AMD EPYC), summing to 33 s.", "r²SCAN+rVV10 relaxation (6 atoms, 160 k-points, 2 steps): 7 s on 16 vCPUs (AMD EPYC).", "r²SCAN+rVV10 single point with band energies (6 atoms, 48 k-points, bands at 104 k-points): 7 s on 16 vCPUs (AMD EPYC).", "r²SCAN+rVV10 single point with band energies, 2 runs (6 atoms, 48 k-points): 7 s (bands at 15 k-points) and 8 s (bands at 26 k-points) on 4 vCPUs (AMD EPYC).", "Together these used 8.7 vCPU-minutes."]}}